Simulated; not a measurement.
{"formula": "C6H10AuCl", "space_group": "P4_1", "property": "relaxed structure and formation energy", "method": {"name": "r²SCAN+rVV10", "program": "dft", "known_error": "On molecular and organic crystals with hydrogen in our tests, none with a Hubbard U, it put 14 formation energies 0.1 eV per atom below their measured enthalpies, and made volumes 5% too small, on average. Its competing phases and elements may have used any of our builds. Put on one zero, their energies agreed within 0.13 meV per atom in nine of ten, but about one magnetic run in fifty ended in another state."}, "notes": ["The values with spin–orbit coupling rest on a further run, with no atom moved. All the others leave it out.", "The hull is built from a list of measured and predicted phases of these elements, in the same method. Most of those were relaxed by a learned potential and then loosely by DFT, which in a few left the potential's cell as it was.", "In our tests the cohesive energies of 22 transition metals missed by 0.4 eV per atom on average, and a compound carries its elements' errors in proportion.", "The formation energy leaves out zero-point energy, which matters with so much hydrogen.", "The cohesive energy is relative to free atoms, and not to free molecules.", "An organic compound can lie far above the hull and still keep, since its bonds change only over high barriers.", "The groups are judged by their atoms' distances, and leave out bonds to metals.", "A label such as C1 counts that element's sites, in the structure's order.", "The formation energy is relative to fcc Au, graphite, H₂ molecules and Cl₂ molecules.", "Our list of phases has no other structure of this formula, so none was compared.", "In a crystal of molecules, the gap in r²SCAN+rVV10 was typically 35 to 45% narrower than by G₀W₀ in our tests.", "With spin–orbit coupling a gap in r²SCAN+rVV10 is usually too narrow, so it needn't be nearer the real one than the gap without."], "values": {"formation_energy_eV_per_atom": -0.073, "energy_above_hull_meV_per_atom": 158, "cohesive_energy_eV_per_atom": 4.23, "band_gap_eV": 3.83, "gap_is_direct": true, "least_direct_gap_eV": 3.83, "density_g_per_cm3": 2.78, "volume_Å3_per_atom": 10.43, "magnetic_order": "none", "formation_energy_with_spin_orbit_eV_per_atom": -0.071, "band_gap_with_spin_orbit_eV": 3.55, "least_direct_gap_with_spin_orbit_eV": 3.58, "covalent_groups_of_non_metals_per_formula_unit": {"C6H10": 1}, "dimensions_of_bonding": 0, "is_polar": true, "nearest_neighbours_Å": {"C–H": 1.09, "C–C": 1.24, "Au–C": 2.14, "Au–Cl": 2.29}, "neighbours": {"Au": "2 C at 2.14 and 2.18 Å and 1 Cl at 2.29 Å [AuC₂Cl, flat, with angles of 33, 159 and 167°]", "C1 and C2": "2 C (1 at 1.24 and 1 at 1.46 Å) (163 to 168° apart) and 1 Au at 2.14 to 2.18 Å", "C3 and C4": "2 H at 1.09 to 1.10 Å (106 to 108° apart) and 2 C at 1.46 to 1.53 Å (C–C–C 112°)", "C5 and C6": "3 H at 1.09 Å and 1 C at 1.53 Å", "H1, H2, H3, H4, H5, H6, H7, H8, H9 and H10": "1 C at 1.09 to 1.10 Å", "Cl": "1 Au at 2.29 Å"}, "shortest_distances_of_other_pairs_Å": {"Au–Au": 3.2}, "lowest_mixture_of_other_formulas": [{"formula": "CH4", "space_group": "I-43m", "share_of_atoms": 0.625, "formation_energy_eV_per_atom": -0.258, "structure_is_from": "the Materials Project"}, {"formula": "C", "share_of_atoms": 0.208}, {"formula": "HCl", "space_group": "Cmc2_1", "share_of_atoms": 0.111, "formation_energy_eV_per_atom": -0.632, "structure_is_from": "the Materials Project"}, {"formula": "Au", "share_of_atoms": 0.056}], "energy_above_that_mixture_meV_per_atom": 158}, "measured": ["Measured at 100 K: a = 8.394 Å and c = 11.228 Å (Wu et al., Inorganic Chemistry, 2008; COD 4301260). The relaxed volume is 5.0% smaller. In the measured cell, the relaxed fractional coordinates put every atom but H within 0.18 Å of its measured place, and every H within 0.33 Å. A measured place of H is often rough, above all where it was found with X-rays, which hardly see H and put it too near the atom that it is bonded to.", "Measured: volume 10.99 Å³/atom (100 K, diffraction)."], "structure": {"cell": {"a": 8.27, "c": 10.984}, "sites": [["Au", "4a", 0.0865, 0.1106, -0.0025], ["C", "4a", 0.024, 0.6684, 0.7777], ["C", "4a", 0.0821, 0.236, 0.3132], ["C", "4a", 0.1271, 0.5304, 0.7483], ["C", "4a", 0.1696, 0.7688, 0.1145], ["C", "4a", 0.2671, 0.5125, 0.8382], ["C", "4a", 0.3031, 0.6575, 0.1616], ["H", "4a", 0.0518, 0.4218, 0.7509], ["H", "4a", 0.0872, 0.8003, 0.1888], ["H", "4a", 0.0958, 0.7083, 0.0451], ["H", "4a", 0.1712, 0.5445, 0.655], ["H", "4a", 0.2215, 0.4776, 0.9276], ["H", "4a", 0.2485, 0.5485, 0.1995], ["H", "4a", 0.2829, 0.3721, 0.4833], ["H", "4a", 0.3329, 0.6261, 0.847], ["H", "4a", 0.3499, 0.4188, 0.8066], ["H", "4a", 0.377, 0.386, 0.3389], ["Cl", "4a", 0.1191, 0.7217, 0.4393]], "relaxed_in": "r²SCAN+rVV10", "before_relaxation": {"source": "a measured one from the Crystallography Open Database", "space_group": "P4_1", "cell": {"a": 8.394, "c": 11.228}, "sites": [["Au", "4a", 0.0893, 0.108, 0], ["C", "4a", 0.0207, 0.6703, 0.7794], ["C", "4a", 0.0813, 0.2379, 0.3163], ["C", "4a", 0.1194, 0.532, 0.7466], ["C", "4a", 0.1723, 0.7722, 0.1185], ["C", "4a", 0.269, 0.5178, 0.8238], ["C", "4a", 0.3039, 0.6625, 0.1642], ["H", "4a", 0.0552, 0.4337, 0.755], ["H", "4a", 0.1005, 0.8003, 0.1851], ["H", "4a", 0.1088, 0.7152, 0.0577], ["H", "4a", 0.1513, 0.5417, 0.662], ["H", "4a", 0.2381, 0.4967, 0.9064], ["H", "4a", 0.2568, 0.5627, 0.1926], ["H", "4a", 0.2853, 0.3605, 0.4798], ["H", "4a", 0.3295, 0.6175, 0.8198], ["H", "4a", 0.3351, 0.43, 0.7944], ["H", "4a", 0.3604, 0.3788, 0.3495], ["Cl", "4a", 0.1126, 0.729, 0.4431]]}}, "notes_on_the_results": {"notes": ["DFT reaches this structure both by itself and after a learned potential has taken the relaxation's first steps. No distortion of lower symmetry was looked for, except any that an order of spins or orbitals brings, so the crystal may be unstable against one.", "Its volume ends 5% smaller than in the measured structure from which it began. The calculation leaves out thermal and zero-point expansion.", "The strongest bonds, judged by their lengths, form separate AuC₆H₁₀Cl groups, and the shortest contact between those is H–H at 2.27 Å. Between atoms other than H it is Au–Au at 3.20 Å.", "No moments survive from a start with parallel spins.", "The band gap is direct, at Γ. The conduction bands are as low at a point near k = (0, 0, 0.35), to within 0.01 eV. Here k is in the reciprocal axes of the conventional cell."]}, "run_times": {"relaxation_and_ground_state": ["The learned potential PET-MAD, first guess at the structure, which DFT may not use (72 atoms): 25 s on 4 vCPUs (Intel Xeon).", "r²SCAN+rVV10 single point, 3 runs (72 atoms): from 5 s (8 k-points) to 25 s (18 k-points, spin-polarised) on 16 vCPUs, summing to 45 s.", "r²SCAN+rVV10 relaxation, 4 runs (72 atoms): from 11 s (8 k-points, 5 steps) to 57 s (64 k-points, 2 steps) on 16 vCPUs, summing to 2.1 min.", "r²SCAN+rVV10 single point with band energies, 3 runs (72 atoms, 3×3×3 k-mesh): from 9 s (bands at 5 k-points) to 17 s (bands at 29 k-points) on 16 vCPUs (AMD EPYC), summing to 36 s.", "r²SCAN+rVV10+SOC single point with band energies, 2 runs (72 atoms, 8 k-points): 26 s (bands at 12 k-points) and 33 s (with a search for the band edges over many further k-points) on 16 vCPUs (AMD EPYC).", "Together these used 72 vCPU-minutes."]}}